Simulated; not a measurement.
{"formula": "LiSbP4O12", "space_group": "C2/c", "property": "electric field gradients and quadrupole couplings", "method": {"name": "r²SCAN", "program": "dft", "known_error": "In our tests on 74 crystals, 83 quadrupole couplings of various elements lay typically 10% from the measured ones, and within 25% four times in five, though small ones can be far off."}, "notes": ["The gradients are for atoms at rest. Vzz is the tensor's principal value of largest size. A coupling is the size of eQVzz/h, for the isotope's tabulated quadrupole moment Q (Stone, IAEA, INDC(NDS)-0833, 2021). A site's number counts its element's sites in the structure's order.", "Spin–orbit coupling is left out, which can move the gradients at and beside Sb. In our tests it moved some heavy elements' by next to nothing, and Bi's in Bi₂Se₃ by over half.", "The remaining notes are on the crystal's structure and ground state.", "The gap in r²SCAN is typically 20 to 30% too narrow, by our tests.", "With spin–orbit coupling a gap in r²SCAN is usually too narrow, so it needn't be nearer the real one than the gap without."], "structure": {"cell": {"a": 16.297, "b": 7.003, "c": 9.765, "beta": 125.82}, "sites": [["Li", "4e", 0, 0.1887, 0.25], ["Sb", "4e", 0, 0.6666, 0.25], ["P", "8f", 0.1398, 0.0608, 0.6208], ["P", "8f", 0.1441, 0.3509, 0.1921], ["O", "8f", 0.0676, 0.4109, 0.2243], ["O", "8f", 0.067, 0.0245, 0.4371], ["O", "8f", 0.1259, 0.2242, 0.7024], ["O", "8f", 0.1229, 0.3982, 0.0252], ["O", "8f", 0.1537, 0.1275, 0.2263], ["O", "8f", 0.2497, 0.0739, 0.6559]], "relaxed_in": "r²SCAN", "starting_structure": "a calculated one from the Materials Project"}, "values": {"sites": {"Li": {"Vzz_1e21_V_per_m2": 0.179, "asymmetry": 0.09, "isotope": "7Li", "quadrupole_coupling_size_MHz": 0.173, "highest_NQR_line_MHz": 0.087}, "Sb": {"Vzz_1e21_V_per_m2": -7.83, "asymmetry": 0.73, "Vzz_axis": "along b", "isotope": "121Sb", "quadrupole_coupling_size_MHz": 103, "highest_NQR_line_MHz": 28.4}, "P1": {"Vzz_1e21_V_per_m2": -8.3, "asymmetry": 0.58}, "P2": {"Vzz_1e21_V_per_m2": -4.92, "asymmetry": 0.8}, "O1": {"Vzz_1e21_V_per_m2": 10.6, "asymmetry": 0.29, "isotope": "17O", "quadrupole_coupling_size_MHz": 6.58, "highest_NQR_line_MHz": 1.94}, "O2": {"Vzz_1e21_V_per_m2": 8.18, "asymmetry": 0.23, "isotope": "17O", "quadrupole_coupling_size_MHz": 5.07, "highest_NQR_line_MHz": 1.5}, "O3": {"Vzz_1e21_V_per_m2": 8.84, "asymmetry": 0.19, "isotope": "17O", "quadrupole_coupling_size_MHz": 5.47, "highest_NQR_line_MHz": 1.63}, "O4": {"Vzz_1e21_V_per_m2": 9.58, "asymmetry": 0.32, "isotope": "17O", "quadrupole_coupling_size_MHz": 5.93, "highest_NQR_line_MHz": 1.74}, "O5": {"Vzz_1e21_V_per_m2": 13.8, "asymmetry": 0.3, "isotope": "17O", "quadrupole_coupling_size_MHz": 8.53, "highest_NQR_line_MHz": 2.52}, "O6": {"Vzz_1e21_V_per_m2": 13.7, "asymmetry": 0.37, "isotope": "17O", "quadrupole_coupling_size_MHz": 8.49, "highest_NQR_line_MHz": 2.48}}}, "ground_state": {"method": "r²SCAN", "program": "dft", "energy_above_hull_meV_per_atom": 0, "magnetic_order": "none"}, "notes_on_the_results": {"notes": ["By Löwdin's projections, Sb's p orbital along the axis of Vzz holds 0.51 electrons, and the two across it 0.46 each on average. These counts move charge from anions to cations, so they compare only between sites with like neighbours, and to about 0.03 electron. In our tests an imbalance of under 0.2 electron followed the gradient poorly."]}, "run_times": {"this_property": ["r²SCAN single point with electric field gradients (36 atoms, 96 k-points): 24 s on 16 vCPUs (Intel Xeon).", "r²SCAN single point (36 atoms, 96 k-points): 31 s on 16 vCPUs (Intel Xeon).", "Together these used 15 vCPU-minutes."]}}